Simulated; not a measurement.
{"formula": "C10H13BrN2O4", "space_group": "P2_1", "property": "effective masses", "method": {"name": "r²SCAN+rVV10 without spin–orbit coupling or phonons, as the bare bands' conductivity masses, averaged over each edge's carriers at 300 K", "program": "The DFT code and BoltzTraP2 26.3.1"}, "notes": ["A carrier's mass is the harmonic mean over directions.", "The distance to the next band is the least at one k-point, among the states within 0.1 eV of the edge.", "A density-of-states mass gives the effective density of states at 300 K, and can lie under the conductivity mass where a band isn't parabolic.", "Values are capped at 50 mₑ. A heavier mass is only rough, and the interpolation's noise can make it far too light.", "The remaining notes are on the crystal's structure and ground state.", "In a crystal of molecules, the gap in r²SCAN+rVV10 was typically 35 to 45% narrower than by G₀W₀ in our tests."], "structure": {"cell": {"a": 4.772, "b": 8.355, "c": 15.14, "beta": 97.56}, "sites": [["C", "2a", 0.0147, 0, 0.2912], ["C", "2a", 0.0127, 0.5936, 0.5592], ["C", "2a", 0.0668, 0.5911, 0.8688], ["C", "2a", 0.1024, 0.1038, 0.3617], ["C", "2a", 0.0988, 0.7678, 0.8495], ["C", "2a", 0.1379, 0.0115, 0.2054], ["C", "2a", 0.1916, 0.3847, 0.6992], ["C", "2a", 0.2182, 0.4784, 0.5519], ["C", "2a", 0.3107, 0.3733, 0.6209], ["C", "2a", 0.3231, 0.9514, 0.7644], ["H", "2a", 0.052, 0.172, 0.4965], ["H", "2a", 0.1211, 0.5928, 0.0065], ["H", "2a", 0.1304, 0.9621, 0.0373], ["H", "2a", 0.1829, 0.8914, 0.1821], ["H", "2a", 0.1204, 0.994, 0.7311], ["H", "2a", 0.1961, 0.1576, 0.0358], ["H", "2a", 0.2643, 0.1924, 0.3547], ["H", "2a", 0.2601, 0.3046, 0.7543], ["H", "2a", 0.271, 0.5308, 0.8747], ["H", "2a", 0.3364, 0.0785, 0.2147], ["H", "2a", 0.3981, 0.0274, 0.821], ["H", "2a", 0.4713, 0.285, 0.6125], ["H", "2a", 0.4769, 0.9446, 0.7177], ["O", "2a", 0.0456, 0.3716, 0.1238], ["O", "2a", 0.2471, 0.5556, 0.407], ["O", "2a", 0.2918, 0.7889, 0.7951], ["O", "2a", 0.4744, 0.8668, 0.5363], ["N", "2a", 0.0418, 0.0735, 0.0446], ["N", "2a", 0.3385, 0.4664, 0.4687], ["Br", "2a", 0.4974, 0.7677, 0.0533]], "relaxed_in": "r²SCAN+rVV10", "starting_structure": "a measured one from the Crystallography Open Database"}, "values": {"electron_mass_mₑ": 11, "electron_masses_by_direction_mₑ": {"along b": 5.6, "along a": 12, "normal to the ab plane": "over 50"}, "electron_density_of_states_mass_mₑ": 7.8, "effective_density_of_conduction_states_at_300_K_per_cm3": 5.5e+20, "conduction_bottom_at": "Γ", "distance_to_the_next_conduction_band_eV": 0.0, "hole_mass_mₑ": 6.2, "hole_masses_by_direction_mₑ": {"along b": 2.6, "along a": 9.7, "normal to the ab plane": "over 50"}, "hole_density_of_states_mass_mₑ": 5.0, "effective_density_of_valence_states_at_300_K_per_cm3": 2.8e+20, "valence_top_at": "Γ", "distance_to_the_next_valence_band_eV": 0.09}, "ground_state": {"method": "r²SCAN+rVV10", "program": "dft", "energy_above_hull_meV_per_atom": 299, "magnetic_order": "none"}, "notes_on_the_results": {"notes": ["Electrons, whose edge lies at Γ: 5.64 mₑ along b, 11.9 along a and 1100 normal to the ab plane, with a harmonic mean of 11.4. Their density-of-states mass, with all bands and valleys, is 7.84 mₑ. At the edge's own wavevector, the next band lies 0.22 eV higher. Among the states within 0.1 eV of the edge, that vertical distance falls to zero.", "Holes, whose edge lies at Γ: 2.62 mₑ along b, 9.74 along a and over 2300 normal to the ab plane, with a harmonic mean of 6.20. Their density-of-states mass, with all bands and valleys, is 4.97 mₑ. At the edge's own wavevector, the next band lies 0.25 eV lower. Among the states within 0.1 eV of the edge, that vertical distance falls to about 0.09 eV.", "The remaining notes are on the crystal's structure and ground state.", "Its volume ends 7% smaller than in the measured structure from which it began. The calculation leaves out thermal and zero-point expansion."], "on_the_method": {"known_error": "We have no test on crystals of molecules or on bands as narrow as its electrons' and holes', whose masses depend strongly on the functional, and whose real carriers often hop as small polarons."}}, "run_times": {"this_property": ["r²SCAN+rVV10 single point with band energies, 6 runs (60 atoms, 16 k-points): from 8 s (bands at 2 k-points) to 2.4 min (bands at 320 k-points) on 16 vCPUs, summing to 6.7 min.", "BoltzTraP2, band interpolation and Boltzmann transport (60 atoms, 7 bands, 268 irreducible k-points): 4 s on 4 vCPUs (AMD EPYC).", "Together these used 1.8 vCPU-hours."]}}